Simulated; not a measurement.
{"formula": "La5Al2", "space_group": "Ibam", "property": "relaxed structure and formation energy", "method": {"name": "r²SCAN", "program": "dft", "known_error": "On alloys and other crystals with few anions or none in our tests, it missed measured formation enthalpies by 0.05 eV per atom and volumes by 1.5% on average. Its competing phases and elements may have used any of our builds. Put on one zero, their energies agreed within 0.13 meV per atom in nine of ten, but about one magnetic run in fifty ended in another state."}, "notes": ["A learned potential took the relaxation's first steps, and DFT finished it. No distortion of lower symmetry was looked for, except any that an order of spins or orbitals brings, so the crystal may be unstable against one.", "The hull is built from a list of measured and predicted phases of these elements, in the same method. Most of those were relaxed by a learned potential and then loosely by DFT, which in a few left the potential's cell as it was.", "The states at the Fermi level are averaged over about 0.1 eV.", "A label such as La1 counts that element's sites, in the structure's order.", "The formation energy is relative to double hcp La and fcc Al.", "Our list of phases has no other structure of this formula, so none was compared."], "values": {"formation_energy_eV_per_atom": -0.246, "energy_above_hull_meV_per_atom": 42, "cohesive_energy_eV_per_atom": 4.08, "band_gap_eV": 0.0, "states_at_fermi_level_per_eV_per_atom": 1.06, "unenhanced_sommerfeld_coefficient_mJ_per_K2_per_mol_of_atoms": 2.49, "density_g_per_cm3": 5.64, "volume_Å3_per_atom": 31.46, "magnetic_order": "none", "dimensions_of_bonding": 3, "is_polar": false, "nearest_neighbours_Å": {"La–Al": 3.22}, "neighbours": {"La1": "4 Al at 3.37 Å and 8 La (2 at 3.47, 4 at 3.53 and 2 at 3.75 Å) [distorted cuboctahedron]", "La2": "4 Al (2 at 3.31 and 2 at 3.33 Å) and 9 La at 3.46 to 4.14 Å", "La3": "4 Al (1 at 3.22, 1 at 3.34 and 2 at 3.59 Å) and 7 La (5 at 3.46 to 3.63 and 2 at 4.14 Å)", "Al": "10 La at 3.22 to 3.59 Å"}, "lowest_mixture_of_other_formulas": [{"formula": "La3Al", "space_group": "P6_3/mmc", "share_of_atoms": 0.857, "formation_energy_eV_per_atom": -0.259, "structure_is_from": "the Materials Project"}, {"formula": "LaAl", "space_group": "Cmcm", "share_of_atoms": 0.143, "formation_energy_eV_per_atom": -0.466, "structure_is_from": "the Materials Project"}], "energy_above_that_mixture_meV_per_atom": 42}, "structure": {"cell": {"a": 8.248, "b": 15.369, "c": 6.947}, "sites": [["La", "4a", 0, 0, 0.25], ["La", "8g", 0, 0.2438, 0.25], ["La", "8j", 0.1599, 0.4189, 0], ["Al", "8j", 0.2374, 0.624, 0]], "relaxed_in": "r²SCAN", "before_relaxation": {"source": "a calculated one from the Alexandria database", "space_group": "Ibam", "cell": {"a": 8.203, "b": 15.42, "c": 6.903}, "sites": [["La", "4a", 0, 0, 0.25], ["La", "8g", 0, 0.2415, 0.25], ["La", "8j", 0.1609, 0.4188, 0], ["Al", "8j", 0.2354, 0.6242, 0]]}}, "notes_on_the_results": {"notes": ["The relaxed crystal is itself among the listed phases, one from Alexandria.", "No lower state came from starting with parallel or opposed spins. The first, coarse run had moments, which died in the relaxation."]}, "run_times": {"relaxation_and_ground_state": ["The learned potential PET-MAD, first guess at the structure, which DFT may not use (14 atoms): 9 s on 4 vCPUs (AMD EPYC).", "r²SCAN single point, 3 runs (14 atoms): from 18 s (75 k-points, light settings) to 27 s (24 k-points, spin-polarised) on 4 vCPUs (AMD EPYC), summing to 64 s.", "r²SCAN single point, 15 runs: from 11 s to 31 s (both of those: 14 atoms, 75 k-points, spin-polarised, light settings) on 16 vCPUs (AMD EPYC), summing to 5.2 min.", "r²SCAN relaxation, 2 runs (14 atoms, 96 k-points, spin-polarised, 7 steps): 32 to 53 s each on 16 vCPUs (AMD EPYC).", "r²SCAN single point with band energies (14 atoms, 120 k-points, bands at 102 k-points): 21 s on 16 vCPUs (AMD EPYC).", "Together these used 1.9 vCPU-hours."]}}